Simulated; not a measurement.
{"formula": "Rh3Pt2Cu", "space_group": "C2/m", "property": "relaxed structure and formation energy", "method": {"name": "r²SCAN", "program": "dft", "known_error": "On alloys and other crystals with few anions or none in our tests, it missed measured formation enthalpies by 0.05 eV per atom and volumes by 1.5% on average. Its competing phases and elements may have used any of our builds. Put on one zero, their energies agreed within 0.13 meV per atom in nine of ten, but about one magnetic run in fifty ended in another state."}, "notes": ["A learned potential took the relaxation's first steps, and DFT finished it. No distortion of lower symmetry was looked for, except any that an order of spins or orbitals brings, so the crystal may be unstable against one.", "The values with spin–orbit coupling rest on a further run, with no atom moved and the spins started along c. All the others leave it out.", "The hull is built from a list of measured and predicted phases of these elements, in the same method. Most of those were relaxed by a learned potential and then loosely by DFT, which in a few left the potential's cell as it was.", "In our tests the cohesive energies of 22 transition metals missed by 0.4 eV per atom on average, and a compound carries its elements' errors in proportion.", "The states at the Fermi level are averaged over about 0.1 eV.", "A label such as Rh1 counts that element's sites, in the structure's order.", "The formation energy is relative to fcc Rh, fcc Pt and fcc Cu.", "Our list of phases has no other structure of this formula, so none was compared.", "The magnetic orders were compared without spin–orbit coupling, which is strong on Rh, and can change which is lowest.", "r²SCAN can give a metal moments that are too large, or that the real one lacks, and can choose the wrong order."], "values": {"formation_energy_eV_per_atom": -0.016, "energy_above_hull_meV_per_atom": 64, "cohesive_energy_eV_per_atom": 5.28, "band_gap_eV": 0.0, "states_at_fermi_level_per_eV_per_atom": 1.17, "unenhanced_sommerfeld_coefficient_mJ_per_K2_per_mol_of_atoms": 2.75, "density_g_per_cm3": 15.03, "volume_Å3_per_atom": 14.04, "magnetic_order": "ferromagnetic", "kind_of_order_is_decided_in_this_method": true, "net_moment_μB_per_formula_unit": 2.36, "formation_energy_with_spin_orbit_eV_per_atom": -0.016, "band_gap_with_spin_orbit_eV": 0.0, "states_at_fermi_level_with_spin_orbit_per_eV_per_atom": 1.19, "dimensions_of_bonding": 3, "is_polar": false, "nearest_neighbours_Å": {"Rh–Rh": 2.66, "Pt–Cu": 2.67}, "neighbours": {"Rh1": "8 Rh at 2.66 to 2.71 Å, 1 Cu at 2.72 Å and 3 Pt (2 at 2.72 and 1 at 2.75 Å) [cuboctahedron]", "Rh2": "8 Rh (4 at 2.66, 2 at 2.69 and 2 at 2.71 Å), 2 Pt at 2.69 and 2.70 Å and 2 Cu at 2.73 Å [cuboctahedron]", "Rh3": "8 Rh (3 at 2.66, 1 at 2.67 and 4 at 2.71 Å), 3 Pt (2 at 2.72 and 1 at 2.76 Å) and 1 Cu at 2.74 Å [cuboctahedron]", "Pt1": "3 Cu (2 at 2.68 and 1 at 2.77 Å), 4 Rh (1 at 2.70, 2 at 2.72 and 1 at 2.75 Å) and 5 Pt (1 at 2.74, 2 at 2.75 and 2 at 2.76 Å) [cuboctahedron]", "Pt2": "4 Cu (2 at 2.67 and 2 at 2.72 Å), 4 Pt (1 at 2.68, 1 at 2.74 and 2 at 2.76 Å) and 4 Rh (1 at 2.69, 2 at 2.72 and 1 at 2.76 Å) [cuboctahedron]", "Cu": "7 Pt at 2.67 to 2.77 Å, 1 Cu at 2.70 Å and 4 Rh (1 at 2.72, 2 at 2.73 and 1 at 2.74 Å) [cuboctahedron]"}, "lowest_mixture_of_other_formulas": [{"formula": "RhPt2Cu", "space_group": "Cmmm", "share_of_atoms": 0.667, "formation_energy_eV_per_atom": -0.12, "structure_is_from": "Alexandria"}, {"formula": "Rh", "share_of_atoms": 0.333}], "energy_above_that_mixture_meV_per_atom": 64}, "structure": {"cell": {"a": 11.485, "b": 3.817, "c": 8.588, "beta": 116.48}, "sites": [["Rh", "4i", 0.0439, 0, 0.3795], ["Rh", "4i", 0.2909, 0, 0.6206], ["Rh", "4i", 0.3763, 0, 0.3797], ["Pt", "4i", 0.2109, 0, 0.8718], ["Pt", "4i", 0.4623, 0, 0.1268], ["Cu", "4i", 0.1242, 0, 0.1257]], "relaxed_in": "r²SCAN", "before_relaxation": {"source": "a calculated one from the Alexandria database", "space_group": "C2/m", "cell": {"a": 11.621, "b": 3.862, "c": 8.649, "beta": 116.51}, "sites": [["Rh", "4i", 0.0437, 0, 0.3785], ["Rh", "4i", 0.2901, 0, 0.6196], ["Rh", "4i", 0.3762, 0, 0.3798], ["Pt", "4i", 0.2105, 0, 0.872], ["Pt", "4i", 0.462, 0, 0.1266], ["Cu", "4i", 0.1245, 0, 0.1259]]}}, "run_times": {"relaxation_and_ground_state": ["The learned potential PET-MAD, first guess at the structure, which DFT may not use (12 atoms): 11 s on 4 vCPUs (AMD EPYC).", "r²SCAN single point, 2 runs (12 atoms): 25 s (60 k-points, spin-polarised) and 25 s (216 k-points, light settings) on 4 vCPUs (Intel Xeon).", "r²SCAN single point, 26 runs (spin-polarised): from 14 s (12 atoms, 216 k-points, light settings) to 1.9 min (24 atoms, 324 k-points) on 16 vCPUs, summing to 15 min.", "r²SCAN relaxation, 2 runs (spin-polarised, 4 steps): 29 s (12 atoms, 240 k-points) and 92 s (24 atoms, 324 k-points) on 16 vCPUs (Intel Xeon).", "r²SCAN single point, 15 runs (spin-polarised, light settings): from 2.0 min to 6.0 min (both of those: 24 atoms, 120 k-points) on 16 vCPUs, summing to 46 min.", "r²SCAN single point with band energies (12 atoms, 648 k-points, bands at 314 k-points, spin-polarised): 44 s on 16 vCPUs (Intel Xeon).", "r²SCAN single point with density of states (12 atoms, 108 k-points, 864-point k-mesh for the density of states, spin-polarised): 36 s on 16 vCPUs (Intel Xeon).", "r²SCAN+SOC single point with density of states (12 atoms, 108 k-points, 864-point k-mesh for the density of states): 3.8 min on 16 vCPUs (Intel Xeon).", "Together these used 18 vCPU-hours."]}}